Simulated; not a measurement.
{"formula": "BaSb2B2O7", "space_group": "R32", "property": "Seebeck coefficient against doping and temperature", "of": {"carriers": "electrons"}, "method": {"name": "Boltzmann equation at a constant relaxation time, on r²SCAN's bands with spin–orbit coupling", "program": "The DFT code and BoltzTraP2 26.3.1", "known_error": "In our only tests with gaps over 1 eV in r²SCAN, on three oxides and TiCoSb, whose gaps reach 2.2 eV, it fell short of all 14 measured coefficients, typically by a third."}, "notes": ["BoltzTraP2 interpolated the bands from 170 k-points that symmetry leaves distinct, and misses further points near the edges by about 1 meV.", "Each mass is that of one parabolic band with as many electrons and the same conductivity or Seebeck coefficient.", "While one sign of carrier conducts, the coefficient depends on how the relaxation time changes with energy, and not on its length. The second set of values has scattering in proportion to the density of states, which in doped crystals missed measurements by more, nearly always falling short, and sometimes had the wrong sign.", "The highest power factor is sought among the dopings of 10¹⁷ to 10²¹ per cm³ that give the coefficient the carriers' own sign, and leave the Fermi level within 0.5 eV of the gap.", "Doping only moves the Fermi level in the static crystal's bands, which is crude at 10²¹ per cm³. Phonon drag and polarons are left out, and whether the crystal can be so doped or so heated isn't calculated.", "The remaining notes are on the crystal's structure and ground state.", "The gap in r²SCAN is typically 20 to 30% too narrow, by our tests."], "caution": "Some of these results are doubtful; see the notes after them.", "structure": {"cell": {"a": 5.102, "c": 22.035}, "sites": [["Ba", "3a", 0, 0, 0], ["Sb", "6c", 0, 0, 0.209], ["B", "6c", 0, 0, 0.4337], ["O", "3b", 0, 0, 0.5], ["O", "18f", 0.0282, 0.5672, 0.0749]], "relaxed_in": "r²SCAN", "starting_structure": "a calculated one, made by putting other elements into a structure from the Materials Project or the Crystallography Open Database and relaxing it with the learned potential PET-OMat"}, "values": {"net_doping_per_cm3": [1e+18, 1e+19, 1e+20, 1e+21], "seebeck_coefficient_microvolt_per_K": {"300 K": [-592, -394, -196, -38], "600 K": [-652, -454, -256, -74], "900 K": [-689, -490, -292, -104]}, "seebeck_coefficient_with_scattering_by_density_of_states_microvolt_per_K": {"300 K": [-584, -386, -191, -31], "600 K": [-644, -445, -247, -59], "900 K": [-674, -476, -277, -79]}, "seebeck_coefficient_by_axis_microvolt_per_K": {"a": {"300 K": [-592, -394, -196, -38], "600 K": [-652, -454, -256, -74], "900 K": [-689, -490, -292, -104]}, "c": {"300 K": [-592, -393, -196, -40], "600 K": [-656, -458, -260, -88], "900 K": [-704, -506, -309, -138]}}, "conductivity_over_relaxation_time_1e18_per_ohm_m_s": {"300 K": [0.041, 0.41, 4.1, 37], "600 K": [0.039, 0.39, 3.9, 36], "900 K": [0.038, 0.38, 3.7, 34]}, "conductivity_over_relaxation_time_by_axis_1e18_per_ohm_m_s": {"a": {"300 K": [0.061, 0.61, 6.1, 55], "600 K": [0.059, 0.59, 5.8, 54], "900 K": [0.056, 0.56, 5.6, 51]}, "c": {"300 K": [0.00047, 0.0047, 0.047, 0.43], "600 K": [0.00046, 0.0046, 0.046, 0.44], "900 K": [0.00046, 0.0046, 0.046, 0.46]}}, "fermi_level_above_the_conduction_band_bottom_eV": {"300 K": [-0.12, -0.06, 0.01, 0.19], "600 K": [-0.29, -0.17, -0.04, 0.18], "900 K": [-0.47, -0.29, -0.1, 0.17]}, "conductivity_mass_in_electron_masses": {"300 K": [0.69, 0.69, 0.69, 0.77], "600 K": [0.71, 0.72, 0.72, 0.79], "900 K": [0.75, 0.75, 0.75, 0.82]}, "seebeck_mass_in_electron_masses": {"300 K": [2.1, 2.1, 2.0, 1.3], "600 K": [1.7, 1.7, 1.7, 1.3], "900 K": [1.5, 1.5, 1.5, 1.3]}, "highest_power_factor_over_relaxation_time_1e10_W_per_m_K2_s": {"300 K": 16, "600 K": 31, "900 K": 45}, "doping_at_that_power_factor_per_cm3": {"300 K": 1e+20, "600 K": 3e+20, "900 K": 4e+20}, "seebeck_coefficient_at_that_power_factor_microvolt_per_K": {"300 K": -167, "600 K": -172, "900 K": -172}, "gap_of_these_bands_eV": 2.95}, "ground_state": {"method": "r²SCAN", "program": "dft", "energy_above_hull_meV_per_atom": 8, "magnetic_order": "none"}, "notes_on_the_results": {"notes": ["The bands have a gap of 2.95 eV, against a gap of 2.96 eV without spin–orbit coupling.", "Within 0.3 eV of their bottom, the conduction bands have minima at a point near k = (0.33, 0.35, 0.27) (2 valleys). Here k is in the reciprocal axes of the conventional cell. Valleys with a barrier of under 15 meV between them count as one.", "The values without an axis are for grains of all orientations side by side. It can conduct under 5% as well along c as it does at best, so the coefficient there is of little use."]}, "run_times": {"this_property": ["r²SCAN+SOC single point with band energies, 3 runs (12 atoms, 64 k-points): from 8 s (bands at 35 k-points) to 15 s (bands at 97 k-points) on 16 vCPUs (AMD EPYC), summing to 36 s.", "BoltzTraP2, band interpolation and Boltzmann transport (12 atoms, 16 bands, 170 irreducible k-points): 8 s on 4 vCPUs (AMD EPYC).", "BoltzTraP2, band interpolation and search for valleys (12 atoms, 16 bands, 170 irreducible k-points): 3 s on 4 vCPUs (AMD EPYC).", "Together these used 10 vCPU-minutes."]}}